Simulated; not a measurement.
{"material": "amorphous SiO₂/largely crystalline HfO₂ with an oxide layer of Pa", "family": "dipole layers between amorphous silica and largely crystalline hafnia", "design": {"dopant": "Pa", "codopant": null, "share": 50}, "added_cations_1e14_per_cm2": {"Pa": 7.26}, "method": "Learned potentials made this structure. NEP89 quenched the two films, and PET-MAD relaxed them, and then, with every mass set to 25 u, melted the middle of the stack at 5000 K, held it at 3200 K for 4.5 ps, cooled it to 1400 K in 9 ps and then to 100 K, and relaxed it. r²SCAN at 500 eV (PAW, Γ point, dipole correction) then relaxed it for up to 12 steps, towards 0.12 eV/Å. Atoms tagged 0 stayed where the potentials put them, and those tagged 2 moved as one body. The undoped stacks' and crystalline oxides' values were calculated beforehand in the DFT code, with the same PAW files. A threshold shift is the vacuum step of a blank, which is the same stack with a layer of HfO₂, less this stack's.", "check_against_measurements": "This method missed its check: for six elements, differences between mean shifts were 0.32 V off, where 0.25 was allowed and predicting no change gives 0.44. That supports a large change's direction, and not its size. The other quantities are unchecked. No measured shift was compared for Pa.", "limits": "There is no silicon channel, gate metal or fixed charge, and the layer was put at the interface by hand. The potentials have no explicit long-range electrostatics. PET-MAD's energies favour large dipoles more than r²SCAN's do, so it probably exaggerates differences between layers. The slab's free faces can set its gap. The melt's height is fixed by an assumed volume for each oxide, which the added thickness mostly repeats.", "note": "This is one small glass. Its step scatters from glass to glass by 0.6 to 1.2 V, depending on the layer, so only the mean of many is a prediction. A state's shares are as the DFT code divides it among the atoms, and another division would give other shares.", "zero_of_the_shifts": "The blank only adds HfO₂ to HfO₂, which should shift nothing, yet its vacuum step lies 0.26 ± 0.05 V from that of the stack with no layer, for an unknown cause. So the zero of these shifts is unsure by about that much, and those from the blank were mostly more negative than the measured ones.", "threshold_shift_of_all_cells_V": {"mean": -0.263, "standard_error": 0.056, "cells": 127, "mean_from_the_stack_with_no_layer": 0.001}, "r2SCAN": {"vacuum_step_hafnia_less_silica_eV": -1.196, "slab_gap_eV": 2.387, "highest_filled_state_shares": {"O": 0.95, "Si": 0.0, "Hf": 0.05, "Pa": 0.0}, "lowest_empty_state_shares": {"O": 0.1, "Si": 0.0, "Hf": 0.0, "Pa": 0.9}, "threshold_shift_V": -0.081, "largest_force_left_eV_per_angstrom": 0.619, "dopants": {"Pa": {"effective_coordination_number": 5.53, "oxygen_bond_angstrom": 2.191, "share_of_its_oxygens_on_Si": 0.5, "share_of_its_oxygens_on_Hf": 0.39}}, "Si_O_Si_bridges": 39, "oxygens_on_one_Si": 18, "O_O_bonds": 0}, "structure_from_the_learned_potentials": {"cell_angstrom": [10.5, 10.5, 30.0], "elements": "O O O O O O Si O Si Si Si O O O O O Si Si Si O O O O O O Si Si Si O O O Si O O O O Si O O O O Si O O O O Si Si O O Si Si O O Si O O O O O Si Si Si Si O O O Si O O O Si O O Hf O O Hf Hf Hf O O O Hf O O O O Hf O O O Hf O O Hf O O O O Hf O Hf O O Hf O O O O O O Hf Hf Hf O Hf Hf O O O Hf Hf O Hf O O O Hf O Hf O O O O O O O O Hf Hf O O Hf Pa O O O O Pa O O Pa O Pa O O O O Pa O O Pa Pa O O O O Pa O O O", "tags": "0100011001001011101011011001110111101000011011110111000011000001101010102222111211211221221221212221112212222111221111111222111212112121212222111111111111111111111111111111", "positions_angstrom": [[2.609, 7.785, 8.279], [5.811, 3.672, 14.402], [5.663, 5.964, 8.496], [4.306, 8.141, 6.331], [8.296, 1.01, 6.168], [6.738, 9.402, 10.043], [9.827, 10.098, 14.598], [8.242, 5.737, 7.491], [5.286, 4.387, 8.43], [7.066, 10.068, 15.702], [10.488, 8.053, 6.445], [6.395, 3.799, 7.421], [3.897, 3.913, 12.302], [2.153, 3.563, 5.711], [6.2, 5.587, 12.503], [1.183, 9.703, 9.573], [3.786, 4.271, 10.721], [8.825, 5.439, 6.005], [1.24, 8.109, 9.155], [3.838, 4.085, 7.768], [5.459, 1.041, 10.492], [0.331, 5.488, 17.031], [0.274, 1.742, 6.001], [6.64, 2.923, 11.985], [3.887, 5.922, 10.815], [6.728, 1.001, 6.498], [0.624, 3.317, 6.245], [2.203, 8.892, 14.642], [7.724, 6.779, 9.797], [7.455, 0.5, 12.306], [6.477, 1.127, 8.126], [5.925, 0.07, 9.283], [2.71, 8.453, 16.165], [9.379, 10.444, 10.592], [9.043, 6.42, 14.8], [6.797, 8.0, 7.515], [0.969, 3.453, 9.415], [1.538, 8.068, 5.927], [9.853, 0.628, 8.195], [2.889, 5.972, 6.256], [6.051, 10.086, 6.074], [0.485, 5.787, 11.244], [0.656, 1.912, 9.899], [4.785, 4.361, 5.351], [5.0, 1.178, 13.04], [2.486, 3.703, 9.94], [6.152, 1.387, 11.916], [0.064, 0.411, 9.613], [9.567, 6.902, 5.707], [0.107, 4.59, 10.199], [8.64, 9.942, 11.939], [9.443, 5.268, 13.752], [9.976, 4.324, 5.675], [4.895, 9.647, 8.396], [7.15, 6.618, 8.308], [6.222, 2.207, 5.514], [9.73, 5.898, 12.289], [0.933, 7.148, 10.436], [7.487, 4.775, 5.242], [0.604, 3.731, 7.799], [3.409, 4.463, 6.234], [5.507, 8.925, 7.077], [6.265, 3.812, 5.8], [6.622, 4.133, 13.034], [1.677, 5.388, 12.255], [0.049, 7.833, 8.097], [3.145, 4.908, 15.086], [2.859, 7.511, 6.696], [5.808, 2.033, 19.426], [9.984, 9.557, 6.096], [8.06, 8.451, 12.125], [9.77, 0.587, 6.588], [8.825, 3.669, 22.744], [1.832, 8.92, 22.751], [7.076, 10.334, 23.229], [3.576, 1.274, 24.758], [8.156, 1.768, 17.771], [1.064, 8.835, 17.385], [1.817, 8.81, 20.641], [5.327, 2.421, 24.332], [10.468, 4.242, 14.524], [10.183, 2.94, 16.977], [3.581, 8.965, 24.709], [10.167, 1.439, 18.407], [1.948, 2.13, 17.992], [1.829, 6.198, 22.941], [7.078, 6.524, 24.753], [8.943, 10.428, 19.297], [7.077, 5.084, 23.228], [1.828, 3.67, 22.747], [0.308, 5.022, 21.0], [5.331, 3.667, 22.745], [3.577, 10.333, 23.233], [6.962, 10.171, 20.971], [8.827, 8.918, 22.747], [3.53, 6.131, 19.413], [0.079, 6.524, 24.756], [5.326, 0.946, 22.944], [7.078, 1.275, 24.754], [9.899, 7.77, 17.675], [1.644, 3.5, 20.637], [8.779, 5.575, 18.779], [8.827, 2.421, 24.329], [3.579, 3.716, 24.703], [3.629, 4.854, 21.075], [1.83, 7.669, 24.334], [1.828, 0.948, 22.943], [0.077, 1.276, 24.756], [3.58, 6.522, 24.754], [3.561, 10.083, 21.09], [5.134, 9.974, 18.985], [5.214, 7.408, 19.153], [0.078, 10.335, 23.232], [3.578, 5.084, 23.228], [6.943, 6.081, 19.429], [5.245, 4.809, 18.981], [5.243, 3.567, 20.614], [8.832, 6.338, 16.75], [6.833, 4.836, 21.023], [7.346, 7.696, 20.482], [8.182, 4.181, 13.608], [5.328, 7.67, 24.329], [1.828, 2.421, 24.331], [0.077, 8.966, 24.707], [5.193, 8.816, 20.67], [3.475, 7.56, 20.892], [1.864, 7.384, 18.889], [8.828, 0.945, 22.941], [0.237, 6.03, 19.222], [5.326, 8.918, 22.745], [7.016, 0.493, 18.954], [6.92, 9.756, 17.29], [5.328, 6.196, 22.939], [10.426, 7.655, 20.439], [7.075, 8.967, 24.704], [0.277, 2.25, 20.108], [7.078, 3.718, 24.706], [8.467, 9.438, 15.206], [0.075, 3.717, 24.703], [0.078, 5.085, 23.229], [8.828, 7.67, 24.332], [8.829, 6.197, 22.942], [0.197, 10.032, 21.2], [8.954, 9.005, 20.7], [5.105, 4.772, 16.202], [5.129, 3.807, 9.909], [2.9, 10.241, 14.175], [9.681, 1.19, 14.93], [3.988, 0.243, 16.745], [5.046, 8.105, 16.807], [7.648, 4.422, 16.447], [4.418, 2.944, 16.785], [3.557, 6.0, 13.017], [3.416, 2.399, 20.422], [3.562, 1.094, 18.688], [0.204, 0.039, 17.177], [3.915, 6.304, 17.349], [6.794, 1.136, 15.373], [2.351, 7.654, 13.663], [1.467, 3.876, 16.162], [2.012, 9.903, 18.915], [6.896, 6.828, 17.307], [6.347, 7.536, 11.234], [8.432, 2.696, 15.681], [2.239, 2.314, 15.081], [0.609, 9.166, 15.095], [9.87, 10.022, 13.006], [1.95, 4.757, 19.018], [4.15, 1.321, 14.906], [5.762, 9.264, 15.138], [4.836, 7.943, 12.407], [5.23, 6.612, 15.189]]}, "structure_after_r2SCAN": {"cell_angstrom": [10.5, 10.5, 30.0], "elements": "O O O O O O Si O Si Si Si O O O O O Si Si Si O O O O O O Si Si Si O O O Si O O O O Si O O O O Si O O O O Si Si O O Si Si O O Si O O O O O Si Si Si Si O O O Si O O O Si O O Hf O O Hf Hf Hf O O O Hf O O O O Hf O O O Hf O O Hf O O O O Hf O Hf O O Hf O O O O O O Hf Hf Hf O Hf Hf O O O Hf Hf O Hf O O O Hf O Hf O O O O O O O O Hf Hf O O Hf Pa O O O O Pa O O Pa O Pa O O O O Pa O O Pa Pa O O O O Pa O O O", "tags": "0100011001001011101011011001110111101000011011110111000011000001101010102222111211211221221221212221112212222111221111111222111212112121212222111111111111111111111111111111", "positions_angstrom": [[2.609, 7.785, 8.279], [5.747, 4.018, 14.384], [5.663, 5.964, 8.496], [4.306, 8.141, 6.331], [8.296, 1.01, 6.168], [6.753, 9.466, 10.072], [10.008, 10.787, 14.573], [8.242, 5.737, 7.491], [5.286, 4.387, 8.43], [7.251, 10.675, 15.558], [10.488, 8.053, 6.445], [6.395, 3.799, 7.421], [3.814, 3.758, 12.377], [2.153, 3.563, 5.711], [6.059, 5.819, 12.449], [1.294, 9.794, 9.449], [3.762, 4.179, 10.801], [8.825, 5.439, 6.005], [1.263, 8.192, 9.105], [3.838, 4.085, 7.768], [5.54, 1.149, 10.483], [0.361, 6.211, 16.837], [0.274, 1.742, 6.001], [6.677, 3.199, 11.965], [3.745, 5.82, 10.88], [6.728, 1.001, 6.498], [0.624, 3.317, 6.245], [2.366, 9.571, 14.479], [7.706, 6.83, 9.803], [7.669, 0.855, 12.12], [6.477, 1.127, 8.126], [5.916, 0.107, 9.28], [2.947, 9.306, 16.015], [9.529, 10.372, 10.535], [9.002, 6.97, 14.58], [6.797, 8.0, 7.515], [0.988, 3.495, 9.412], [1.538, 8.068, 5.927], [9.853, 0.628, 8.195], [2.889, 5.972, 6.256], [6.051, 10.086, 6.074], [0.544, 5.956, 11.231], [0.61, 1.978, 9.909], [4.785, 4.361, 5.351], [5.258, 1.326, 13.052], [2.512, 3.604, 9.953], [6.29, 1.622, 11.844], [0.145, 0.459, 9.559], [9.567, 6.902, 5.707], [0.245, 4.711, 10.222], [8.869, 10.285, 11.979], [9.407, 5.714, 13.665], [9.976, 4.324, 5.675], [4.895, 9.647, 8.396], [7.15, 6.618, 8.308], [6.222, 2.207, 5.514], [9.686, 6.16, 12.132], [1.002, 7.298, 10.431], [7.487, 4.775, 5.242], [0.604, 3.731, 7.799], [3.409, 4.463, 6.234], [5.507, 8.925, 7.077], [6.265, 3.812, 5.8], [6.576, 4.41, 13.016], [1.645, 5.708, 12.396], [0.049, 7.833, 8.097], [3.199, 5.505, 14.92], [2.859, 7.511, 6.696], [5.864, 2.808, 19.205], [9.984, 9.557, 6.096], [8.282, 8.825, 12.317], [9.77, 0.587, 6.588], [8.873, 4.475, 22.557], [1.88, 9.726, 22.564], [7.124, 11.14, 23.042], [3.624, 2.08, 24.571], [8.209, 2.494, 17.641], [1.171, 9.554, 17.209], [1.882, 9.649, 20.439], [5.375, 3.227, 24.145], [10.396, 4.76, 14.536], [10.194, 3.711, 16.933], [3.629, 9.771, 24.522], [10.24, 2.173, 18.316], [1.851, 2.844, 17.742], [1.877, 7.004, 22.754], [7.126, 7.331, 24.566], [8.973, 11.229, 19.201], [7.125, 5.89, 23.041], [1.876, 4.476, 22.56], [0.39, 5.834, 20.788], [5.379, 4.473, 22.558], [3.625, 11.139, 23.046], [6.949, 10.95, 20.778], [8.875, 9.724, 22.56], [3.576, 6.918, 19.231], [0.127, 7.331, 24.569], [5.374, 1.753, 22.757], [7.126, 2.081, 24.567], [9.989, 8.462, 17.443], [1.717, 4.298, 20.463], [8.83, 6.34, 18.592], [8.875, 3.228, 24.142], [3.627, 4.522, 24.516], [3.672, 5.63, 20.878], [1.878, 8.475, 24.146], [1.876, 1.754, 22.756], [0.125, 2.082, 24.569], [3.628, 7.329, 24.567], [3.62, 10.887, 20.916], [5.152, 10.724, 18.703], [5.283, 8.189, 19.005], [0.126, 11.141, 23.045], [3.626, 5.89, 23.04], [7.015, 6.863, 19.273], [5.306, 5.595, 18.783], [5.284, 4.337, 20.414], [8.859, 7.037, 16.562], [6.869, 5.613, 20.834], [7.444, 8.462, 20.305], [8.129, 4.632, 13.556], [5.376, 8.476, 24.142], [1.876, 3.227, 24.144], [0.125, 9.772, 24.52], [5.202, 9.65, 20.487], [3.508, 8.351, 20.697], [1.934, 8.149, 18.676], [8.876, 1.751, 22.754], [0.288, 6.812, 19.008], [5.374, 9.725, 22.558], [7.057, 1.238, 18.789], [7.05, 10.442, 17.16], [5.376, 7.002, 22.752], [10.507, 8.467, 20.195], [7.123, 9.773, 24.517], [0.365, 3.023, 19.992], [7.126, 4.524, 24.518], [8.674, 10.035, 15.125], [0.123, 4.523, 24.516], [0.126, 5.891, 23.042], [8.876, 8.476, 24.145], [8.877, 7.003, 22.755], [0.271, 10.826, 20.998], [9.027, 9.759, 20.536], [5.202, 5.49, 16.17], [5.11, 3.824, 9.928], [2.88, 10.952, 13.874], [9.861, 1.864, 14.882], [4.182, 1.271, 16.335], [5.162, 8.897, 16.745], [7.636, 5.131, 16.311], [4.108, 3.885, 16.829], [3.561, 6.467, 12.886], [3.465, 3.217, 20.044], [3.655, 1.953, 18.273], [0.195, 0.695, 17.116], [3.992, 7.118, 17.169], [7.096, 1.729, 15.194], [2.508, 8.231, 13.62], [1.55, 4.574, 16.187], [2.198, 10.686, 18.674], [6.935, 7.578, 17.152], [6.714, 7.787, 11.4], [8.516, 3.332, 15.62], [2.125, 2.982, 14.929], [0.787, 9.821, 15.032], [10.084, 10.658, 12.976], [2.004, 5.518, 18.776], [3.948, 2.272, 14.325], [6.034, 9.722, 15.028], [4.807, 8.111, 12.038], [5.342, 7.126, 15.036]]}, "run_times": ["melt and quench of 2 cells with the learned potential PET-MAD, 64 runs (172 atoms): 2,159 to 5,336 s each on 4 vCPUs (AMD EPYC, Intel Xeon).", "r²SCAN relaxation, 128 runs (172 atoms): 265 to 5,356 s each on 16 vCPUs (AMD EPYC, Intel Xeon).", "HSE06 single point, 4 runs (172 atoms): 489 to 1,378 s each on 16 vCPUs (AMD EPYC, Intel Xeon)."]}